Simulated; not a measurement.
{"formula": "Zn2Si2As3P", "space_group": "C2", "property": "band gap", "method": {"name": "HSE06, without phonons or spin–orbit coupling, but for the values that name the coupling", "program": "dft", "known_error": "In our tests on 150 semiconductors to which it gave 1 to 4 eV, HSE06 missed the measured gap by 0.3 eV on average, and was up to about 1 eV too narrow in ionic ones."}, "notes": ["In our tests on 16 gaps under 4 eV, HSE06 with the coupling was 0.2 eV narrower than measured on average, and it can be 1 eV narrower in an ionic crystal."], "values": {"band_gap_eV": 1.79, "gap_type": "direct", "valence_top_at": "Γ", "conduction_bottom_at": "Γ", "least_direct_gap_eV": 1.79, "band_gap_with_spin_orbit_eV": 1.74}, "structure": {"cell": {"a": 12.109, "b": 5.558, "c": 5.537, "beta": 116.83}, "sites": [["Zn", "4c", 0.1212, 0, 0.8622], ["Si", "4c", 0.1232, 0.514, 0.3786], ["As", "2a", 0, 0.2727, 0], ["As", "4c", 0.2499, 0.7599, 0.2612], ["P", "2b", 0, 0.7401, 0.5]], "relaxed_in": "r²SCAN", "starting_structure": "a calculated one from the Materials Project"}, "ground_state": {"method": "r²SCAN", "program": "dft", "energy_above_hull_meV_per_atom": 4, "band_gap_eV": 1.43, "magnetic_order": "none"}, "notes_on_the_results": {"notes": ["The gap with spin–orbit coupling is HSE06's, less the 0.05 eV that the coupling takes from the gap in r²SCAN on this structure."]}, "run_times": {"this_property": ["HSE06 single point with band energies (8 atoms, 5×5×5 k-mesh, bands at 3 k-points): 73 s on 16 vCPUs (AMD EPYC).", "r²SCAN+SOC single point with band energies (8 atoms, 60 k-points, with a search for the band edges): 55 s on 16 vCPUs (AMD EPYC).", "Together these used 34 vCPU-minutes.", "Of these, the runs added for a study of the band edges with spin–orbit coupling used 15 vCPU-minutes."]}}